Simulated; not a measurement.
{"step": "Ir(MeCp)(cod)* → Ir(cyclo[CCH2CH2CHCHCH2CH2CH])(MeCp)* + H*", "covered_by": "(MeCp)*, 2 in the cell, or 1.1 a nm²", "abbreviations": {"MeCp": "methylcyclopentadienyl, C6H7", "cod": "1,5-cyclooctadiene, C8H12"}, "face": "Ir(211)", "about": "Part of a network of reactions for the thermal atomic layer deposition of Ir on itself. The slab was cut from the crystal at rev-vdW-DF2's lattice (a = 3.859 Å), and is 8.5 Å thick, with its lowest 50% of atoms held. It has (111) terraces three atoms wide, between (100) steps. In rev-vdW-DF2's tests of this slab with Cl, CO and an adatom, a finer k-mesh than the energies' moved an energy of adsorption by up to 0.008 eV (0.4%), a wider cell (where the site was the same) by 0.009 eV (0.5%), and more held layers by 0.02 eV (1.2%), where the percentages are of those energies' mean size.", "method": "Plane-wave PAW DFT in our DFT code. rev-vdW-DF2 made the structures and vibrations, from starts that learned potentials proposed, and r²SCAN+rVV10, optB88-vdW and RPBE are single points on those structures. optB88-vdW is close kin to rev-vdW-DF2, so their agreement shows little. RPBE has no dispersion, so it binds large fragments too weakly, to the slab and to each other. A star marks what is adsorbed. Energies are electronic, with no zero-point energy unless they say so. PET-MAD ran with D3 dispersion. The slab is Ir120, with its lowest 60 atoms held, in a cell of 1.82 nm² by 27.5 Å, with a dipole correction. Its k-mesh is 2×2 shifted for structures and 2×2 shifted for energies, which are extrapolated from a Gaussian smearing of 0.2 eV. Each energy had a search for lower electronic states. rev-vdW-DF2's also tested for a magnet, and the other methods have spin only where it found one. In a bond or a structure the slab's atoms are marked (s) and the layer's (l), and z is from the slab's highest atom under the layer alone. Atoms count as bonded within 1.22 times the sum of their covalent radii plus 0.1 Å, and hollows of different stacking aren't told apart. Wavenumbers are with the slab held still, so by the reduced mass the stretch of a bond to one of its atoms is too low, by up to about half where that atom is much the lighter. The layer is held still too, so the stretch of a heavy atom's bond to one of its light atoms can be several times too low. The layer's copies are spectators, and whatever the equation names is added to them. Every structure has that same count, which stay whole on the slab but are arranged anew, and its energy is taken against the layer alone, as its own search arranged it, which needn't be the lowest way. What is added can squeeze the spectators into the rest of a small cell, which can cost more than on a wide face at this coverage. Only a metal atom that is added, bare or in a complex, may bond to spectators, and not if one of its ligands is their like. Any other bond to one counts as another species, and so as another step. Whether such a layer would form, or last at a process's temperature, isn't tested here. Each reactant and product is at its lowest found, in a cell of its own with the whole layer. But Ir(MeCp)(cod)* was sought by landing the free molecule, so a lower form may lie behind a barrier. A path may pass through such a form, and the values still count from the given one.", "the_layer_alone_in_rev-vdW-DF2": {"copies_by_their_bonds": {"C to 1 Ir (×5)": 2}}, "search": "The learned potential PET-MAD began 18 scans and 40 guesses with the bonds half made, tried tops in 64 further arrangements of the spectators, and refined the lowest. DFT tried 3 of its lowest paths, and a lower one may exist. Moves between sites, of the spectators too, are taken to be faster than the step.", "known_errors": ["Against 15 barriers of small molecules on Ru, Rh, Ir and NiAl, derived from measurements (three are those of functionals that match molecular beams, one of them RPBE), the mean absolute error was 0.41 eV (46% of the mean size) in rev-vdW-DF2, 0.50 (55%) in r²SCAN+rVV10, 0.35 (39%) in optB88-vdW and 0.16 (18%) in RPBE. On average rev-vdW-DF2 put the 7 from the gas 0.56 eV (77%) too low, the 5 splittings on the surface 0.29 eV (31%) too low and the 3 recombinations 0.28 eV (22%) too high. In rev-vdW-DF2, 29 differences between them of over 0.2 eV (0.87 on average) were 58% off, and 86% had the right sign. So rev-vdW-DF2 missed our pass mark (0.2 eV and 25%, with differences under 50% off and 85% right in sign). RPBE met it. Trends between faces are barely tested. No measured case had a halogen, a precursor or a large ligand, or was on Mo or a silicide.", "In all 26 whole reactions that were checked against tabulated enthalpies (of metal halides, carbonyls and RuO₄), all four methods put the way from the gaseous precursor to the film too far uphill, by a mean 1.6 to 1.9 eV a molecule (47% to 57% of the mean size). Their spread doesn't show this error, and how it's shared among the steps is unknown.", "That check is of clean faces. Among spectators only two values were checked, water's binding among O on Ru and CO's barrier to burning among O on Rh (with 0.44 of a layer, against the measured 0.5), and the mean absolute error was 0.18 eV (20% of the mean size) in rev-vdW-DF2, 0.33 (37%) in r²SCAN+rVV10, 0.18 (21%) in optB88-vdW and 0.27 (30%) in RPBE. These are too few for a pass.", "A lower arrangement may exist. A fragment that is no step's reactant has seldom had such a start.", "Of 161 random states and tops on covered faces, a search twice as long from another seed found one lower by over 0.1 eV for 29 (18%), by 1.12 eV at most, and only a higher one for 25. It found one for 1 of the 2 that had none.", "In 14 random cases with no spin in the narrower cells, VASP's r²SCAN+rVV10 gave the saddles' heights over their two ends within 0.008 eV of this program's on average (1.0% of their mean size), and 0.04 eV at worst."], "outcome": "The top is a saddle that was converged on DFT's forces, with a negative curvature along its mode. DFT relaxations from its two sides gave the structures before and after it. Those could stop at 0.05 eV/Å, so either may be a shelf and no true minimum.", "top_above_the_reactants_eV": {"covered": {"rev-vdW-DF2": 0.16, "r²SCAN+rVV10": 0.11, "optB88-vdW": 0.39, "RPBE": 0.52, "range": "0.41 eV, 139% of their mean size (0.28 eV without RPBE)"}, "clean": {"rev-vdW-DF2": 0.33, "r²SCAN+rVV10": 0.28, "optB88-vdW": 0.44, "RPBE": 0.38}}, "top_above_the_free_molecule_eV": {"covered": {"rev-vdW-DF2": -3.5, "r²SCAN+rVV10": -4.24, "optB88-vdW": -3.3, "RPBE": 0.22, "range": "4.46 eV, 158% of their mean size (0.94 eV without RPBE)", "signs": "differ, but only by RPBE's"}, "clean": {"rev-vdW-DF2": -4.04, "r²SCAN+rVV10": -4.79, "optB88-vdW": -3.81, "RPBE": -0.75}}, "rise_of_the_top_from_the_clean_face_eV": {"rev-vdW-DF2": 0.54, "r²SCAN+rVV10": 0.55, "optB88-vdW": 0.51, "RPBE": 0.97, "range": "0.46 eV, 72% of their mean size (0.04 eV without RPBE)", "signs": "agree"}, "entrance": "PET-MAD pressed the molecule through the layer onto the slab and lifted it off in several ways, and DFT relaxed only the highest point of the lowest one or two, with the height of its centre held and springs that keep its bonds from stretching far, which can raise it. A point whose layer then moved by over 0.8 Å is passed over, so the easiest way in may be lower. It lay 5.1 Å from the slab, and at -0.20 eV against the free molecule in rev-vdW-DF2. So no clear barrier over the gas was seen, but the potential may hide one further in.", "rates": {"about": "By transition-state theory, at kT/h over the highest in free energy of the top and the two sides, with no tunnelling, diffusion or count of equivalent paths. Where two fragments meet, a constant is per site, and is to be multiplied by both coverages. The adsorbate's atoms vibrate harmonically on a rigid slab, with imaginary modes and those under 50 cm⁻¹ raised to that, which understates the entropy of what is loosely bound. They leave out the layer's own vibrations and the entropy of its arrangements. The products apart have no energy here, so no rise to them is counted.", "°C": [200, 300, 400], "forward": {"rev-vdW-DF2_zero_point_change_to_the_top_eV": -0.15, "rev-vdW-DF2_prefactor_over_the_top_at_300_°C_per_s": "3.3e+12", "log10_rate_constant_per_s": {"rev-vdW-DF2": [12.4, 12.4, 12.5], "r²SCAN+rVV10": [12.9, 12.9, 12.9], "optB88-vdW": [9.9, 10.4, 10.8], "RPBE": [8.5, 9.2, 9.8], "range": [4.4, 3.7, 3.1], "range_without_RPBE": [3.0, 2.5, 2.1]}}, "from_the_gas": {"about": "Of an ideal gas that is trapped at every collision, and then either leaves or takes this step, on 15 sites a nm². It assumes a free way to where the path begins, which may be a ready hole in the layer, so the real chance may be orders of magnitude lower.", "collisions_per_site_and_s_at_10_Pa": [4100.0, 3800.0, 3500.0], "log10_chance_per_collision_if_the_way_in_is_free": {"rev-vdW-DF2": [0.0, 0.0, 0.0], "r²SCAN+rVV10": [0.0, 0.0, 0.0], "optB88-vdW": [0.0, 0.0, 0.0], "RPBE": [-8.1, -7.9, -7.8], "range": [8.1, 7.9, 7.8], "range_without_RPBE": [0.0, 0.0, 0.0]}}}, "in_rev-vdW-DF2": {"apart": {"Ir(MeCp)(cod)*": "Ir to 2 Ir; C to 1 Ir (×5)"}, "along_the_path": {"before": {"eV_against_the_top_on_the_structures_mesh": -0.11, "parting_C17–H18_Å": 1.15, "bonded": "Ir to 5 Ir; C to 1 Ir (×6)"}, "top": {"eV_against_the_top_on_the_structures_mesh": 0.0, "parting_C17–H18_Å": 1.43, "bonded": "Ir to 5 Ir; C to 1 Ir (×6); H to 1 Ir"}, "after": {"eV_against_the_top_on_the_structures_mesh": -0.39, "parting_C17–H18_Å": 2.26, "bonded": "Ir to 5 Ir; C to 1 Ir (×6); H to 2 Ir"}}, "at_the_top": {"bonds_to_the_slab_Å": {"Ir1–Ir(s)": [2.65, 2.7, 2.78, 2.88, 2.93], "C6–Ir(s)": [2.18], "C9–Ir(s)": [2.12], "C11–Ir(s)": [2.14], "C13–Ir(s)": [2.21], "C17–Ir(s)": [2.1], "H18–Ir(s)": [1.76], "C25–Ir(s)": [2.15]}, "own_bonds_Å": {"C2–C6": 1.5, "Ir1–C7": 2.32, "C6–C7": 1.53, "C7–C9": 1.52, "C9–C11": 1.53, "C6–C13": 1.45, "C11–C13": 1.48, "Ir1–C15": 2.14, "Ir1–C17": 2.25, "C15–C17": 1.45, "C17–C19": 1.53, "C19–C22": 1.55, "C22–C25": 1.52, "Ir1–C27": 2.15, "C25–C27": 1.5, "C27–C29": 1.56, "C15–C32": 1.52, "C29–C32": 1.55}, "bader_charge_e": -0.36, "bader_charges_e": {"Ir1": 0.33, "C2": 0.02, "C6": -0.07, "C7": -0.11, "C9": -0.09, "C11": -0.11, "C13": -0.11, "C15": -0.08, "C17": -0.24, "C19": 0.04, "C22": 0.04, "C25": -0.09, "C27": -0.08, "C29": 0.03, "C32": 0.05}, "work_function_eV": {"the_layer_alone": 4.48, "with_it": 3.89}, "wavenumbers_cm-1": "812i 71 82 106 123 125 140 153 158 181 219 231 234 245 267 302 332 350 358 369 418 430 455 478 523 531 568 574 602 613 669 692 716 765 771 791 798 813 820 832 852 859 871 889 897 926 942 947 966 974 984 996 998 1008 1029 1039 1069 1101 1133 1142 1169 1172 1173 1183 1194 1202 1214 1233 1248 1260 1283 1291 1300 1321 1327 1332 1343 1406 1416 1418 1428 1434 1458 1611 2865 2882 2892 2906 2907 2927 2937 2944 2952 2959 2967 2984 2988 2989 2994 2998 2999 3062", "to_the_nearest_spectators_Å": ["H21–H(l) 1.94", "H12–H(l) 2.00"], "structure_Å": "Ir1 0.00 0.00 0.96; C2 3.53 1.28 2.68; H3 2.90 2.08 2.23; H4 3.18 1.15 3.72; H5 4.57 1.62 2.72; C6 3.39 -0.01 1.92; C7 2.03 -0.71 1.85; H8 1.70 -0.76 2.91; C9 2.40 -2.09 1.36; H10 1.69 -2.90 1.58; C11 3.85 -2.37 1.76; H12 4.04 -3.16 2.51; C13 4.41 -1.03 2.03; H14 5.34 -0.89 2.59; C15 -0.35 1.49 2.45; H16 0.12 2.43 2.15; C17 -1.67 1.16 1.94; H18 -2.10 2.32 1.24; C19 -2.76 0.64 2.88; H20 -2.50 0.92 3.91; H21 -3.68 1.19 2.64; C22 -3.09 -0.87 2.81; H23 -4.03 -1.04 2.25; H24 -3.29 -1.22 3.84; C25 -1.97 -1.70 2.21; H26 -2.15 -2.77 2.41; C27 -0.58 -1.27 2.59; H28 0.08 -2.14 2.51; C29 -0.37 -0.55 3.96; H30 0.45 -1.06 4.50; H31 -1.26 -0.70 4.59; C32 -0.03 0.96 3.84; H33 -0.56 1.54 4.62; H34 1.04 1.12 4.02; Ir(s) -0.32 1.63 -1.45; Ir(s) 0.21 -1.10 -1.44; Ir(s) 2.06 0.74 -0.75; Ir(s) -2.47 1.13 0.00; Ir(s) -2.00 -1.58 0.06; Ir(s) 4.45 -0.11 0.02; Ir(s) 2.63 -1.97 -0.75; Ir(s) 5.00 -2.82 0.01; H(l) -4.55 2.86 2.18; H(l) 3.85 -5.12 2.14"}}, "notes": ["Ir(MeCp)(cod)* is bound differently on the clean face (Ir to 4 Ir; C to 1 Ir (×6)), so the two faces' values are of unlike states."], "doubts": ["Some of these results are doubtful; see the notes after them."], "notes_on_the_results": {"doubts": ["Ir(MeCp)(cod)* has a ring that lies on the surface, and holds its Ir by only one carbon, so it's well on the way to splitting.", "Ir(MeCp)(cod)* on the clean face has a ring that lies on the slab, and holds its Ir by only one carbon, so it's well on the way to splitting."]}, "run_times": ["a search for a fragment's layers with the learned potential PET-MAD (224 atoms): 5,634 s on 16 vCPUs (AMD EPYC).", "anneals by molecular dynamics, and relaxations with a learned potential, and not DFT (146 atoms): 61 s on one shared H100.", "relaxations with a learned potential, and not DFT (146 atoms): 1 s on one shared H100.", "rev-vdW-DF2 relaxation of a slab in our DFT code, 4 runs (146 atoms): 425 to 606 s each on 16 vCPUs (AMD EPYC).", "rev-vdW-DF2 single point on a slab in our DFT code, with a search for lower electronic states, 3 runs (146 to 180 atoms): 115 to 1,241 s each on 16 vCPUs (AMD EPYC, Intel Xeon).", "a search for a fragment's poses with the learned potential PET-MAD (154 atoms): 2,899 s on 16 vCPUs (Intel Xeon).", "a search for a step's saddles with the learned potential PET-MAD, 2 runs (154 to 180 atoms): 1,664 to 3,118 s each on 16 vCPUs (AMD EPYC, Intel Xeon).", "a search for a fragment's poses among spectators with the learned potential PET-MAD (180 atoms): 2,271 s on 16 vCPUs (Intel Xeon).", "rev-vdW-DF2 search for a saddle and its ends in our DFT code, with the learned potential PET-MAD choosing the steps (180 atoms): 5,696 s on 16 vCPUs (Intel Xeon).", "r²SCAN+rVV10 single point on a slab in our DFT code, with a search for lower electronic states, 2 runs (146 to 180 atoms): 250 to 578 s each on 16 vCPUs (AMD EPYC, Intel Xeon).", "optB88-vdW single point on a slab in our DFT code, with a search for lower electronic states, 2 runs (146 to 180 atoms): 122 to 131 s each on 16 vCPUs (AMD EPYC).", "RPBE single point on a slab in our DFT code, with a search for lower electronic states, 2 runs (146 to 180 atoms): 87 to 146 s each on 16 vCPUs (AMD EPYC, Intel Xeon).", "rev-vdW-DF2 force constants of an adsorbate by finite differences in our DFT code, 6 runs (180 atoms): 1,584 to 5,571 s each on 16 vCPUs (AMD EPYC, Intel Xeon)."]}